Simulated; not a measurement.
{"step": "cyclo[CCHCH2CHCCHCH2CH]* + O* → cyclo[CCCH2CHCCHCH2CH]* + OH*", "face": "Pt(111)", "about": "Part of a network of reactions for the thermal atomic layer deposition of Pt on itself. The slab was cut from the crystal at rev-vdW-DF2's lattice (a = 3.954 Å), and is 6.8 Å thick, with its lowest 50% of atoms held. In rev-vdW-DF2's tests of this slab with Cl, CO and an adatom, a finer k-mesh than the energies' moved an energy of adsorption by up to 0.02 eV (1.5%), a wider cell (where the site was the same) by 0.03 eV (1.7%), and more held layers by 0.04 eV (2.7%), where the percentages are of those energies' mean size.", "method": "Plane-wave PAW DFT in our DFT code. rev-vdW-DF2 made the structures and vibrations, from starts that learned potentials proposed, and r²SCAN+rVV10, optB88-vdW and RPBE are single points on those structures. optB88-vdW is close kin to rev-vdW-DF2, so their agreement shows little, and RPBE has no dispersion, so it binds large fragments too weakly. A star marks what is adsorbed. Each fragment is alone in its cell on a clean face, where a film that grows is crowded and rough. Energies are electronic, with no zero-point energy unless they say so. The slab is Pt76, with its lowest 38 atoms held, in a cell of 1.29 nm² by 25 Å, with a dipole correction. Its k-mesh is 2×2 shifted for structures and 3×3 shifted for energies, which are extrapolated from a Gaussian smearing of 0.2 eV. Each energy had a search for lower electronic states. rev-vdW-DF2's also tested for a magnet, and the other methods have spin only where it found one. Wavenumbers are with the slab held still, so by the reduced mass the stretch of a bond to one of its atoms is too low, by up to about half where that atom is much the lighter. Reactants and products are each at their lowest found, and apart, from runs that aren't among those timed here. Atoms count as bonded within 1.22 times the sum of their covalent radii plus 0.1 Å, and hollows of different stacking aren't told apart.", "search": "The learned potential PET-MAD began 18 scans and 40 guesses with the bonds half made, and refined the lowest, which it also tried at 24 other places. Another learned potential climbed from 32 copies of the lowest tops. DFT tried 3 of the lowest paths, and a lower one may exist. Moves between sites and conformers are taken to be faster than the step. One calculator jumped between all these structures, which is the likely cause of any warning on its trajectory's energy.", "known_errors": ["Against 15 barriers of small molecules on Ru, Rh, Ir and NiAl, derived from measurements (three are those of functionals that match molecular beams, one of them RPBE), the mean absolute error was 0.41 eV (46% of the mean size) in rev-vdW-DF2, 0.50 (55%) in r²SCAN+rVV10, 0.35 (39%) in optB88-vdW and 0.16 (18%) in RPBE. On average rev-vdW-DF2 put the 7 from the gas 0.56 eV (77%) too low, the 5 splittings on the surface 0.29 eV (31%) too low and the 3 recombinations 0.28 eV (22%) too high. In rev-vdW-DF2, 29 differences between them of over 0.2 eV (0.87 on average) were 58% off, and 86% had the right sign. So rev-vdW-DF2 missed our pass mark (0.2 eV and 25%, with differences under 50% off and 85% right in sign). RPBE met it. Trends between faces are barely tested. No measured case had a halogen, a precursor or a large ligand, or was on Mo or a silicide.", "A random 162 steps were searched again on PET-MAD alone, about three times as hard and from another seed. In rev-vdW-DF2 its top was over 0.1 eV lower (about 14% of a typical barrier) in 24, and that much higher in 11. Only 10 of the lower ones were converged saddles that lead to the products, and those were at most 0.5 eV lower.", "As a test of the program alone, VASP made r²SCAN+rVV10 single points on the same structures for 1099 steps of smaller fragments without spin. Its barriers differed from our DFT code's by a mean 0.004 eV (0.6% of their mean size), and by at most 0.03."], "outcome": "The top is a saddle that was converged on DFT's forces, with a negative curvature along its mode. DFT relaxations from its two sides gave the structures before and after it. Those could stop at 0.05 eV/Å, so either may be a shelf and no true minimum.", "top_above_the_reactants_eV": {"rev-vdW-DF2": 1.49, "r²SCAN+rVV10": 1.65, "optB88-vdW": 1.52, "RPBE": 1.51, "range": "0.16 eV, 10% of their mean size (0.16 eV without RPBE)"}, "reaction_energy_eV": {"rev-vdW-DF2": 0.23, "r²SCAN+rVV10": 0.2, "optB88-vdW": 0.29, "RPBE": 0.22, "range": "0.09 eV, 38% of their mean size (0.09 eV without RPBE)", "signs": "agree"}, "rates": {"about": "By transition-state theory, at kT/h over the highest in free energy of the top and the two sides, with no tunnelling, diffusion or count of equivalent paths. Where two fragments meet, a constant is per site, and is to be multiplied by both coverages. The adsorbate's atoms vibrate harmonically on a rigid slab, with imaginary modes and those under 50 cm⁻¹ raised to that, which understates the entropy of what is loosely bound.", "°C": [200, 300, 400], "forward": {"rev-vdW-DF2_zero_point_change_to_the_top_eV": -0.17, "rev-vdW-DF2_prefactor_over_the_top_at_300_°C_per_s": "2.1e+13", "log10_rate_constant_per_s": {"rev-vdW-DF2": [-0.8, 1.7, 3.5], "r²SCAN+rVV10": [-2.5, 0.3, 2.3], "optB88-vdW": [-1.2, 1.5, 3.3], "RPBE": [-1.1, 1.5, 3.3], "range": [1.7, 1.4, 1.2], "range_without_RPBE": [1.7, 1.4, 1.2]}}, "backward": {"rev-vdW-DF2_zero_point_change_to_the_top_eV": -0.16, "rev-vdW-DF2_prefactor_over_the_top_at_300_°C_per_s": "7.1e+12", "log10_rate_constant_per_s": {"rev-vdW-DF2": [1.2, 3.2, 4.7], "r²SCAN+rVV10": [-0.9, 1.5, 3.3], "optB88-vdW": [1.4, 3.5, 4.9], "RPBE": [0.8, 2.9, 4.4], "range": [2.3, 2.0, 1.6], "range_without_RPBE": [2.3, 2.0, 1.6]}}}, "in_rev-vdW-DF2": {"apart": {"cyclo[CCHCH2CHCCHCH2CH]*": "C to 2 Pt (×2); C to 1 Pt (×4)", "O*": "O to 3 Pt", "cyclo[CCCH2CHCCHCH2CH]*": "C to 2 Pt (×3); C to 1 Pt (×3)", "OH*": "O to 2 Pt"}, "along_the_path": {"before": {"eV_against_the_top_on_the_structures_mesh": -1.21, "parting_C15–H16_Å": 1.1, "forming_H16–O17_Å": 2.38, "bonded": "C to 2 Pt (×2); C to 1 Pt (×4); O to 3 Pt"}, "top": {"eV_against_the_top_on_the_structures_mesh": 0.0, "parting_C15–H16_Å": 1.41, "forming_H16–O17_Å": 1.29, "bonded": "C to 2 Pt (×2); C to 1 Pt (×4); O to 2 Pt"}, "after": {"eV_against_the_top_on_the_structures_mesh": -1.03, "parting_C15–H16_Å": 2.75, "forming_H16–O17_Å": 0.98, "bonded": "C to 2 Pt (×3); C to 1 Pt (×3); O to 2 Pt"}}, "at_the_top": {"bonds_to_the_slab_Å": {"C1–Pt(s)": [2.02, 2.29], "C2–Pt(s)": [2.16], "C7–Pt(s)": [2.15], "C9–Pt(s)": [2.03, 2.1], "C10–Pt(s)": [2.14], "C15–Pt(s)": [2.13], "O17–Pt(s)": [2.03, 2.16]}, "own_bonds_Å": {"C1–C2": 1.49, "C2–C4": 1.53, "C4–C7": 1.53, "C7–C9": 1.49, "C9–C10": 1.49, "C10–C12": 1.54, "C1–C15": 1.42, "C12–C15": 1.52}, "bader_charge_e": -0.61, "bader_charges_e": {"C1": -0.17, "C2": -0.02, "C4": 0.05, "C7": -0.02, "C9": -0.15, "C10": -0.02, "C12": 0.06, "C15": -0.19, "O17": -0.8}, "work_function_eV": {"clean": 5.95, "with_it": 4.9}, "d_band_centre_of_the_bonded_atoms_when_clean_eV": -2.18, "largest_move_of_a_slab_atom_Å": 0.23, "wavenumbers_cm-1": "1636i 174 209 237 259 270 288 309 337 375 389 416 424 462 463 500 582 654 675 683 786 804 848 865 883 919 932 955 971 987 1037 1111 1135 1149 1158 1173 1182 1242 1262 1285 1308 1328 1395 1417 2849 2877 2949 2950 2959 2984 2991", "structure_Å": "C1 0.00 0.00 1.51; C2 -1.39 0.05 2.06; H3 -1.64 -0.87 2.60; C4 -1.87 1.30 2.81; H5 -2.92 1.14 3.09; H6 -1.30 1.37 3.77; C7 -1.75 2.63 2.07; H8 -2.18 3.46 2.65; C9 -0.41 2.96 1.50; C10 0.98 2.98 2.05; H11 1.18 3.87 2.66; C12 1.49 1.68 2.72; H13 0.95 1.54 3.68; H14 2.55 1.82 2.97; C15 1.30 0.46 1.85; H16 2.36 -0.49 1.85; O17 3.31 -1.29 1.52; Pt(s) 0.04 -1.33 0.00; Pt(s) -0.34 1.59 -0.09; Pt(s) -2.50 -0.17 0.22; Pt(s) -2.86 2.63 0.23; Pt(s) -0.60 4.36 0.06; Pt(s) 2.00 3.30 0.20; Pt(s) 2.24 0.59 -0.06; Pt(s) 4.86 -0.70 0.12; Pt(s) 2.59 -2.49 0.04"}}, "run_times": ["a search for a fragment's poses with the learned potential PET-MAD (92 atoms): 1,157 s on 16 vCPUs (Intel Xeon).", "a search for a step's saddles with the learned potential PET-MAD (93 atoms): 1,838 s on 16 vCPUs (Intel Xeon).", "rev-vdW-DF2 search for a saddle and its ends in our DFT code, with the learned potential PET-MAD choosing the steps, 2 runs (93 atoms): 549 to 1,539 s each on 16 vCPUs (AMD EPYC, Intel Xeon).", "rev-vdW-DF2 relaxation of a slab in our DFT code (76 atoms): 85 s on 16 vCPUs (Intel Xeon).", "rev-vdW-DF2 single point on a slab in our DFT code, with a search for lower electronic states, 3 runs (76 to 93 atoms): 26 to 482 s each on 16 vCPUs (AMD EPYC).", "r²SCAN+rVV10 single point on a slab in our DFT code, with a search for lower electronic states, 2 runs (76 to 93 atoms): 201 to 368 s each on 16 vCPUs (AMD EPYC).", "optB88-vdW single point on a slab in our DFT code, with a search for lower electronic states, 2 runs (76 to 93 atoms): 106 to 144 s each on 16 vCPUs (AMD EPYC).", "RPBE single point on a slab in our DFT code, with a search for lower electronic states, 2 runs (76 to 93 atoms): 88 to 135 s each on 16 vCPUs (Intel Xeon).", "searches for saddles and their ends with a learned potential, and not DFT (93 atoms): 14 s on one shared H100.", "rev-vdW-DF2 force constants of an adsorbate by finite differences in our DFT code, 3 runs (93 atoms): 652 to 2,473 s each on 16 vCPUs (AMD EPYC, Intel Xeon)."]}